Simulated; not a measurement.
{"material": "amorphous Al₀.₈Tm₀.₂O₁.₅ on GaAs", "family": "amorphous insulators on silicon, germanium and other cubic channels", "design": {"channel": "GaAs", "host": "Al", "guest": "Tm", "share": 0.2, "nitrogen": 0}, "what": "one cell of amorphous Al₀.₈Tm₀.₂O₁.₅", "formula": "Al37Tm9O69", "method": "Quenched from the melt with the learned potential PET-MAD, which also gave the vibrations, and relaxed with its cell in r²SCAN (our DFT code). The gap with vibrations is from one snapshot, so its difference from the gap at rest is noisy. A gap is at Γ. It passes over one filled level for every 20 anions, and up to as many empty ones that are spread over fewer than ten atoms. Our DFT code is version 0.2.0, and VASP is version 6.6.1, in our patched build r10. PET-MAD gives forces in two ways, as the gradient of its energy and by a quicker direct prediction, which needn't agree with it. This cell was quenched with the gradient, and the glasses in the method's own check against measurements with the direct forces. The optical permittivity is from r²SCAN in VASP.", "check_against_measurements": {"summary": "This method failed its check, against internal photoemission from one group on 12 channels and photoemission from seven groups on silicon. Between channels, a change in the insulator's conduction edge over the channel's valence edge was 0.68 eV off (root mean square), where 0.5 was allowed and predicting no change gives 0.70. A change of insulator was 0.69 eV off for electrons, against 0.64, and 0.87 for holes, against 0.92. Without silica, both were about twice as far off as predicting no change. Against internal photoemission, the conduction edges of insulators other than silica lay 0.5 eV too low on silicon, on average, and 0.5 eV too high on germanium. Barriers for holes were 0.7 eV too high on average, and Al₂O₃'s and HfO₂'s on silicon 0.9 to 2.3 eV too high. Nine of the alloy channels weren't compared, SiGe among them. The channel's gap, which the barrier for electrons subtracts, is unchecked, as are the density, the permittivity and the bonds.", "properties": {}}, "known_limit": "Where our DFT code holds a lanthanide's 4f shell in the core, it uses pslibrary's PAW files with an added f projector. That projector was set by agreement with VASP, so a repeat in VASP isn't wholly independent.", "caveats": ["The learned potential treated Tm as Lu. DFT has Tm with its 4f shell in the core, so the edges leave out any 4f levels.", "By our own rule, a cell is partly crystallised if its cations' strongest Bragg peak is over half a perfect crystal's. Glassy ones have 0.15 to 0.4 of it, and some lie between.", "The hybrid's gaps of these glasses can miss those of real films by about 2 eV either way. Silica's is 9.9 eV against a measured 8.9 (Afanas'ev and Stesmans, 2000)."], "quench_ps": 14.1, "partly_crystallised": false, "density_g_cm3": 4.295, "optical_permittivity_zz": 2.873, "gap_ev": {"r2scan": 4.338, "hse06": 5.406, "dielectric_dependent_pbe0": 7.111, "dielectric_dependent_pbe0_with_vibrations": 6.996}, "cations": {"Al": {"anions_around": 4.351, "median_bond_angstrom": 1.793}, "Tm": {"anions_around": 6.333, "median_bond_angstrom": 2.257}}, "largest_force_left_ev_angstrom": 0.05, "structure_from_learned_potential": {"lattice_angstrom": [[11.176, 0.0, 0.0], [0.0, 11.176, 0.0], [0.0, 0.0, 11.176]], "sites_fractional": [["Al", 0.5969, 0.3953, 0.9506], ["O", 0.2617, 0.6854, 0.4103], ["O", 0.1419, 0.9111, 0.2541], ["O", 0.556, 0.2823, 0.3183], ["O", 0.8393, 0.118, 0.6566], ["O", 0.8212, 0.8606, 0.8932], ["Al", 0.9729, 0.903, 0.8695], ["Al", 0.8973, 0.4724, 0.5365], ["O", 0.8618, 0.7756, 0.2735], ["Al", 0.5137, 0.4043, 0.4041], ["O", 0.1865, 0.2709, 0.9415], ["O", 0.0286, 0.7647, 0.5143], ["Al", 0.1705, 0.9365, 0.0994], ["Tm", 0.4025, 0.7084, 0.7629], ["Tm", 0.7406, 0.8745, 0.0918], ["O", 0.9777, 0.2727, 0.824], ["O", 0.8246, 0.4828, 0.89], ["Tm", 0.9752, 0.9423, 0.3308], ["O", 0.6078, 0.2412, 0.9229], ["O", 0.004, 0.8625, 0.7214], ["Al", 0.2219, 0.7593, 0.9567], ["Al", 0.1919, 0.4451, 0.9464], ["O", 0.6951, 0.4198, 0.0846], ["O", 0.2073, 0.7022, 0.6996], ["Al", 0.4968, 0.1742, 0.8321], ["Al", 0.2692, 0.1572, 0.0254], ["O", 0.7128, 0.191, 0.2045], ["O", 0.5328, 0.8862, 0.0608], ["O", 0.8111, 0.9311, 0.4604], ["O", 0.8956, 0.5476, 0.1547], ["O", 0.3262, 0.0099, 0.1041], ["O", 0.0394, 0.4598, 0.9787], ["O", 0.376, 0.5314, 0.6844], ["O", 0.9678, 0.3364, 0.4989], ["Al", 0.5016, 0.1812, 0.5808], ["Al", 0.4868, 0.4176, 0.6962], ["O", 0.1346, 0.3661, 0.3059], ["O", 0.0917, 0.6717, 0.2758], ["O", 0.7804, 0.6707, 0.7372], ["Al", 0.7908, 0.5385, 0.0374], ["Al", 0.2433, 0.7711, 0.2629], ["O", 0.9357, 0.2283, 0.0697], ["Al", 0.8211, 0.1262, 0.1164], ["O", 0.7326, 0.6814, 0.0136], ["O", 0.3673, 0.4346, 0.3398], ["O", 0.7391, 0.0472, 0.0116], ["Al", 0.7629, 0.5127, 0.7366], ["Al", 0.4306, 0.9576, 0.9604], ["O", 0.9243, 0.483, 0.6923], ["O", 0.1609, 0.444, 0.7826], ["Al", 0.3813, 0.5958, 0.3592], ["Al", 0.3673, 0.0968, 0.2374], ["Al", 0.9737, 0.4309, 0.8353], ["Al", 0.7443, 0.8186, 0.369], ["O", 0.7414, 0.49, 0.5703], ["Al", 0.7253, 0.7364, 0.8672], ["O", 0.5985, 0.1658, 0.7019], ["O", 0.2698, 0.607, 0.9413], ["Al", 0.97, 0.1453, 0.7292], ["Al", 0.5674, 0.8948, 0.7289], ["Al", 0.6238, 0.1412, 0.3317], ["O", 0.3695, 0.1114, 0.9115], ["Al", 0.367, 0.5595, 0.0709], ["O", 0.3379, 0.8441, 0.8888], ["O", 0.5438, 0.0019, 0.8444], ["O", 0.8629, 0.3366, 0.2842], ["O", 0.2097, 0.924, 0.5458], ["O", 0.8765, 0.9951, 0.1846], ["O", 0.7583, 0.1653, 0.4325], ["O", 0.0897, 0.8517, 0.9625], ["O", 0.4176, 0.306, 0.7812], ["O", 0.9536, 0.0616, 0.8689], ["O", 0.7228, 0.7137, 0.479], ["O", 0.5717, 0.0706, 0.4831], ["O", 0.141, 0.5223, 0.5324], ["O", 0.3804, 0.6355, 0.2074], ["Al", 0.1027, 0.6465, 0.4351], ["O", 0.6611, 0.4727, 0.3389], ["Tm", 0.8493, 0.8006, 0.6149], ["Al", 0.5002, 0.8951, 0.2133], ["Tm", 0.172, 0.1096, 0.5025], ["O", 0.2508, 0.4486, 0.1007], ["O", 0.3827, 0.8552, 0.3089], ["Tm", 0.2433, 0.2459, 0.7341], ["Tm", 0.3894, 0.9456, 0.4861], ["O", 0.4767, 0.4837, 0.9951], ["O", 0.0077, 0.1194, 0.3972], ["O", 0.4555, 0.8416, 0.6353], ["O", 0.5036, 0.5708, 0.4578], ["O", 0.3167, 0.2286, 0.1643], ["O", 0.5163, 0.051, 0.2502], ["O", 0.6392, 0.8477, 0.2646], ["O", 0.3106, 0.0941, 0.3782], ["Al", 0.9376, 0.6404, 0.2717], ["Al", 0.6625, 0.5731, 0.4598], ["O", 0.1276, 0.0796, 0.0383], ["O", 0.5791, 0.7652, 0.8201], ["Tm", 0.7301, 0.0837, 0.8306], ["O", 0.2452, 0.7903, 0.1051], ["Al", 0.2763, 0.3651, 0.2324], ["O", 0.3636, 0.1174, 0.6173], ["Al", 0.0336, 0.1817, 0.9546], ["Al", 0.702, 0.3513, 0.2368], ["Al", 0.1267, 0.8218, 0.6283], ["Al", 0.2165, 0.5442, 0.6723], ["O", 0.5058, 0.3416, 0.5531], ["O", 0.9434, 0.5673, 0.416], ["O", 0.6148, 0.4601, 0.7852], ["O", 0.1122, 0.1157, 0.6859], ["Al", 0.1201, 0.3793, 0.4645], ["Tm", 0.9995, 0.3858, 0.1615], ["O", 0.2118, 0.2946, 0.5517], ["Al", 0.8963, 0.2318, 0.3995], ["Al", 0.7351, 0.0545, 0.5494], ["O", 0.7051, 0.9363, 0.6677]]}, "structure_after_r2scan": {"lattice_angstrom": [[11.183, -0.105, -0.071], [-0.105, 11.354, 0.037], [-0.071, 0.037, 11.033]], "sites_fractional": [["Al", 0.5966, 0.393, 0.9441], ["O", 0.2624, 0.6759, 0.4007], ["O", 0.1378, 0.9176, 0.2569], ["O", 0.5538, 0.2781, 0.3202], ["O", 0.8393, 0.1215, 0.6524], ["O", 0.8326, 0.8477, 0.904], ["Al", 0.9771, 0.9026, 0.8728], ["Al", 0.8997, 0.4713, 0.537], ["O", 0.8565, 0.7764, 0.2709], ["Al", 0.5132, 0.404, 0.3997], ["O", 0.1816, 0.2678, 0.9419], ["O", 0.0289, 0.7585, 0.5178], ["Al", 0.1717, 0.9381, 0.1007], ["Tm", 0.4052, 0.7095, 0.7707], ["Tm", 0.7326, 0.8742, 0.091], ["O", 0.9665, 0.2689, 0.8265], ["O", 0.819, 0.4819, 0.8947], ["Tm", 0.9701, 0.9454, 0.3332], ["O", 0.6106, 0.2411, 0.9204], ["O", 0.0079, 0.8618, 0.7232], ["Al", 0.2278, 0.762, 0.9647], ["Al", 0.1929, 0.4405, 0.9435], ["O", 0.6904, 0.4173, 0.0847], ["O", 0.212, 0.7006, 0.6962], ["Al", 0.4951, 0.1754, 0.8281], ["Al", 0.2668, 0.1567, 0.0249], ["O", 0.7049, 0.1914, 0.1976], ["O", 0.5294, 0.8914, 0.0621], ["O", 0.8092, 0.9271, 0.4631], ["O", 0.8946, 0.5484, 0.1543], ["O", 0.3259, 0.0132, 0.1034], ["O", 0.0411, 0.4556, 0.976], ["O", 0.3823, 0.5363, 0.6819], ["O", 0.9677, 0.3374, 0.4991], ["Al", 0.5006, 0.1845, 0.576], ["Al", 0.4861, 0.4204, 0.6922], ["O", 0.1341, 0.3674, 0.302], ["O", 0.0847, 0.6847, 0.2777], ["O", 0.7791, 0.6686, 0.7383], ["Al", 0.7821, 0.5392, 0.0423], ["Al", 0.2313, 0.7818, 0.2733], ["O", 0.933, 0.225, 0.0716], ["Al", 0.8149, 0.1252, 0.1163], ["O", 0.7233, 0.6776, 0.0184], ["O", 0.3688, 0.4359, 0.3336], ["O", 0.7417, 0.0435, 0.0051], ["Al", 0.7629, 0.5133, 0.7349], ["Al", 0.4292, 0.9638, 0.9602], ["O", 0.9241, 0.4811, 0.6967], ["O", 0.1779, 0.4395, 0.7803], ["Al", 0.3877, 0.597, 0.3489], ["Al", 0.3706, 0.1003, 0.2373], ["Al", 0.9601, 0.4239, 0.8421], ["Al", 0.7414, 0.8156, 0.3691], ["O", 0.7445, 0.489, 0.568], ["Al", 0.7291, 0.733, 0.8707], ["O", 0.5978, 0.1706, 0.6986], ["O", 0.2781, 0.6156, 0.941], ["Al", 0.9705, 0.144, 0.7284], ["Al", 0.5709, 0.899, 0.736], ["Al", 0.6226, 0.1394, 0.3295], ["O", 0.3675, 0.1161, 0.9101], ["Al", 0.3779, 0.5573, 0.0646], ["O", 0.3388, 0.8483, 0.8907], ["O", 0.5417, 0.009, 0.8444], ["O", 0.8585, 0.3333, 0.2846], ["O", 0.2082, 0.9238, 0.5459], ["O", 0.8635, 0.9975, 0.1921], ["O", 0.7592, 0.1573, 0.427], ["O", 0.0967, 0.8548, 0.9664], ["O", 0.4211, 0.308, 0.7799], ["O", 0.9561, 0.0584, 0.8679], ["O", 0.727, 0.7084, 0.4784], ["O", 0.5708, 0.0698, 0.4851], ["O", 0.1412, 0.52, 0.5323], ["O", 0.4098, 0.6311, 0.1975], ["Al", 0.1013, 0.6434, 0.4356], ["O", 0.6604, 0.4679, 0.336], ["Tm", 0.8496, 0.8001, 0.6176], ["Al", 0.4938, 0.8922, 0.2158], ["Tm", 0.1759, 0.1103, 0.5028], ["O", 0.2577, 0.4489, 0.095], ["O", 0.3776, 0.8557, 0.3156], ["Tm", 0.2446, 0.2495, 0.7359], ["Tm", 0.3913, 0.9478, 0.4918], ["O", 0.4774, 0.4799, 0.9816], ["O", 0.0071, 0.1214, 0.3989], ["O", 0.4572, 0.8453, 0.6418], ["O", 0.5069, 0.5686, 0.4534], ["O", 0.3162, 0.2293, 0.1639], ["O", 0.5155, 0.0473, 0.2507], ["O", 0.6324, 0.8453, 0.268], ["O", 0.3145, 0.0938, 0.3789], ["Al", 0.9333, 0.6446, 0.2707], ["Al", 0.6647, 0.5696, 0.4558], ["O", 0.1256, 0.0793, 0.0424], ["O", 0.5844, 0.7713, 0.8268], ["Tm", 0.7292, 0.1026, 0.8284], ["O", 0.2481, 0.7933, 0.1152], ["Al", 0.276, 0.3646, 0.2285], ["O", 0.3636, 0.1199, 0.6183], ["Al", 0.0308, 0.1779, 0.9578], ["Al", 0.6976, 0.347, 0.2356], ["Al", 0.1288, 0.819, 0.6301], ["Al", 0.2234, 0.5451, 0.6709], ["O", 0.5037, 0.3427, 0.5503], ["O", 0.945, 0.5644, 0.4132], ["O", 0.6172, 0.4577, 0.7803], ["O", 0.1126, 0.1201, 0.6871], ["Al", 0.1206, 0.3791, 0.4635], ["Tm", 0.993, 0.3864, 0.1617], ["O", 0.2126, 0.294, 0.5485], ["Al", 0.8957, 0.2303, 0.4011], ["Al", 0.7342, 0.0513, 0.5483], ["O", 0.7082, 0.9391, 0.6729]]}, "run_times": ["r²SCAN and HSE06 on the channel's crystal in our DFT code (8 atoms): 46 s on 16 vCPUs (Intel Xeon).", "melt and quench of the insulator on the channel with PET-MAD, 10 runs (250 atoms): 605 to 2,055 s each on 16 vCPUs (AMD EPYC, Intel Xeon).", "r²SCAN relaxation of the stack in our DFT code, 10 runs (250 atoms): 221 to 804 s each on 16 vCPUs (AMD EPYC, Intel Xeon).", "melt, quench and vibrations of the glass with PET-MAD, on its energy's gradient, 6 runs (115 atoms): 3,694 to 4,241 s each on 4 vCPUs (AMD EPYC).", "r²SCAN relaxation of the glass in our DFT code, 6 runs (115 atoms): 102 to 373 s each on 16 vCPUs (AMD EPYC, Intel Xeon).", "levels of the glass in our DFT code, once with HSE06 and twice with dielectric-dependent PBE0, 6 runs (115 atoms): 156 to 383 s each on 16 vCPUs (AMD EPYC, Intel Xeon)."]}